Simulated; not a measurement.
{"formula": "Rb3CeEr2S6", "space_group": "C2/m", "property": "effective masses", "method": {"name": "r²SCAN+rVV10 without spin–orbit coupling or phonons, as the bare bands' conductivity masses, averaged over each edge's carriers at 300 K", "program": "Our DFT code and BoltzTraP2 26.3.1", "known_error": "We have no test on magnets or on bands as narrow as its holes', whose masses depend strongly on the functional, and whose real carriers often hop as small polarons."}, "notes": ["A carrier's mass is the harmonic mean over directions.", "The distance to the next band is the least at one k-point, among the states within 0.1 eV of the edge.", "The masses are averaged over magnetic domains.", "Real 4f levels, which are left out, can lie within the gap, and then take the place of a band edge.", "The moments are held in their order, which a real crystal may have lost at 300 K. Another order, even of nearly the same energy, can halve or double a heavy mass.", "Values are capped at 50 mₑ. A heavier mass is only rough, and the interpolation's noise can make it far too light.", "The remaining notes are on the crystal's structure and ground state.", "Er is calculated as trivalent, with its 4f electrons held in the core, so their moment and levels are left out. Its PAW file is pslibrary's, regenerated with an added f projector that was set by agreement with VASP.", "r²SCAN leaves the 4f electron of trivalent Ce at the Fermi level, which can make an insulator a metal. A partly filled 4f shell has several states in r²SCAN, and a calculation can end in one that is up to 0.1 eV per atom above the lowest.", "Beside the open 4f shell of trivalent Ce, Eu or Yb, the gap in r²SCAN+rVV10 usually opens at the 4f levels, and was 4 to 8 times too narrow in our tests on five oxides.", "r²SCAN+rVV10 can choose the wrong magnetic order, or give one to a crystal that really has none."], "caution": "Some of these results are doubtful; see the notes after them.", "structure": {"cell": {"a": 7.068, "b": 12.241, "c": 7.96, "beta": 107.23}, "sites": [["Rb", "2a", 0, 0, 0], ["Rb", "4g", 0, 0.3356, 0], ["Ce", "2d", 0, 0.5, 0.5], ["Er", "4h", 0, 0.1669, 0.5], ["S", "4i", 0.2188, 0, 0.6936], ["S", "8j", 0.2378, 0.3271, 0.6944]], "relaxed_in": "r²SCAN+rVV10", "starting_structure": "a calculated one from the Alexandria database"}, "values": {"electron_mass_mₑ": 0.7, "electron_masses_by_direction_mₑ": {"along b": 0.66, "at 11° from the normal to the bc plane": 0.68, "at 11° from c": 0.75}, "electron_density_of_states_mass_mₑ": 1.3, "effective_density_of_conduction_states_at_300_K_per_cm3": 3.6e+19, "distance_to_the_next_conduction_band_of_its_spin_eV": 0.01, "hole_mass_mₑ": "over 50", "hole_masses_by_direction_mₑ": {"at 7° from a": "over 50", "along b": "over 50", "at 7° from the normal to the ab plane": "over 50"}, "hole_density_of_states_mass_mₑ": 23, "effective_density_of_valence_states_at_300_K_per_cm3": 2.7e+21, "distance_to_the_next_valence_band_of_its_spin_eV": 1.97}, "ground_state": {"method": "r²SCAN+rVV10", "program": "our DFT code", "energy_above_hull_meV_per_atom": 7, "magnetic_order_without_the_4f_moments_of_Er": "antiferromagnetic"}, "notes_on_the_results": {"notes": ["Holes: 1500 mₑ at 7° from a, 1800 along b and 7100 at 7° from the normal to the ab plane, with a harmonic mean of 2200. Their density-of-states mass, with all bands and valleys, is 22.5 mₑ. At the edge's own wavevector, the next band of its spin lies 1.97 eV lower. Among the states within 0.1 eV of the edge, that vertical distance is no smaller.", "The gap of these bands, 0.79 eV, is well under HSE06's, 2.97, so their edges may be other states than the real ones, or have other shapes.", "The conduction band may be cerium's 4f, which r²SCAN misplaces.", "The magnetic cell is twice as large as the crystal's primitive cell. That folds the bands, so the next band can be the same one, brought from another wavevector."]}, "run_times": {"this_property": ["Our DFT code, r²SCAN+rVV10 single point with band energies, 5 runs (24 atoms, 72 k-points, spin-polarised): from 42 s (bands at 46 k-points) to 3.2 min (bands at 291 k-points) on 16 vCPUs, summing to 10 min.", "BoltzTraP2, band interpolation and Boltzmann transport (24 atoms, 14 bands, 566 irreducible k-points): 8 s on 4 vCPUs (AMD EPYC).", "Together these used 2.7 vCPU-hours."]}}